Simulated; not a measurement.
{"formula": "Ti2FeB2", "space_group": "P4/mbm", "property": "a calculation that gave no result", "of": {"calculation": "magnetocrystalline anisotropy", "settings": {"functional": "r2SCAN", "self-consistent": false}}, "method": {"name": "magnetocrystalline anisotropy, for the crystal as relaxed in r²SCAN", "program": "dft"}, "notes": ["The remaining notes are on the crystal's structure and ground state.", "r²SCAN puts the magnetic metals Cr, Fe and Co too low in energy beside many of their compounds, so one that has been made can seem unstable, most of all where that element is among its competing phases.", "r²SCAN can give a metal moments that are too large, or that the real one lacks, and can choose the wrong order."], "structure": {"cell": {"a": 5.678, "c": 3.18}, "sites": [["Ti", "4g", 0.18, 0.68, 0], ["Fe", "2b", 0, 0, 0.5], ["B", "4h", 0.3886, 0.8886, 0.5]], "relaxed_in": "r²SCAN", "starting_structure": "a calculated one from the Alexandria database"}, "ground_state": {"method": "r²SCAN", "program": "dft", "energy_above_hull_meV_per_atom": 16, "magnetic_order": "antiferromagnetic"}, "notes_on_the_results": {"notes": ["The anisotropy is not settled, since the spins' response to spin–orbit coupling comes out unstable. An unstable response may be the method's fault, or the calculated collinear order may be no minimum."]}, "run_times": {"this_calculation": ["r²SCAN single point with force-theorem magnetic anisotropy, stopped by an error, 3 runs (20 atoms, 216 k-points, spin-polarised): 50 s to 1.9 min each on 16 vCPUs (AMD EPYC), summing to 3.7 min."]}}